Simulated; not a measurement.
{"formula": "Ti6IrBi2", "space_group": "P-62m", "property": "relaxed structure and formation energy", "method": {"name": "r²SCAN", "program": "dft", "known_error": "On compounds other than oxides and halides in our tests, it missed measured formation enthalpies by 0.06 eV per atom and volumes by 1.6% on average. Its competing phases and elements may have used any of our builds. Put on one zero, their energies agreed within 0.13 meV per atom in nine of ten, but about one magnetic run in fifty ended in another state."}, "notes": ["A learned potential took the relaxation's first steps, and DFT finished it. No distortion of lower symmetry was looked for, except any that an order of spins or orbitals brings, so the crystal may be unstable against one.", "The hull is built from a list of measured and predicted phases of these elements, in the same method. Most of those were relaxed by a learned potential and then loosely by DFT, which in a few left the potential's cell as it was.", "In our tests the cohesive energies of 22 transition metals missed by 0.4 eV per atom on average, and a compound carries its elements' errors in proportion.", "Without spin–orbit coupling, which lowers free atoms of Tl, Pb, Bi and Po, the cohesive energy is too high.", "The states at the Fermi level are averaged over about 0.1 eV.", "A label such as Ti1 counts that element's sites, in the structure's order.", "The formation energy is relative to ω-Ti (lower in r²SCAN than its usual form), fcc Ir and rhombohedral Bi.", "Our list of phases has no other structure of this formula, so none was compared."], "caution": "Some of these results are doubtful; see the notes after them.", "structure": {"cell": {"a": 7.479, "c": 3.53}, "sites": [["Ti", "3f", 0.3856, 0, 0], ["Ti", "3g", 0.7569, 0, 0.5], ["Ir", "1a", 0, 0, 0], ["Bi", "2d", "1/3", "2/3", 0.5]], "relaxed_in": "r²SCAN", "before_relaxation": {"source": "a calculated one from the Open Quantum Materials Database", "space_group": "P-62m", "cell": {"a": 7.505, "c": 3.486}, "sites": [["Ti", "3f", 0.3824, 0, 0], ["Ti", "3g", 0.7553, 0, 0.5], ["Ir", "1a", 0, 0, 0], ["Bi", "2d", "1/3", "2/3", 0.5]]}}, "values": {"formation_energy_eV_per_atom": -0.363, "energy_above_hull_meV_per_atom": 63, "cohesive_energy_eV_per_atom": 4.78, "band_gap_eV": 0.0, "states_at_fermi_level_per_eV_per_atom": 0.41, "unenhanced_sommerfeld_coefficient_mJ_per_K2_per_mol_of_atoms": 0.97, "density_g_per_cm3": 8.72, "volume_Å3_per_atom": 19.0, "magnetic_order": "antiferromagnetic", "net_moment_μB_per_formula_unit": 0.0, "formation_energy_with_spin_orbit_eV_per_atom": -0.343, "band_gap_with_spin_orbit_eV": 0.0, "states_at_fermi_level_with_spin_orbit_per_eV_per_atom": 0.45, "dimensions_of_bonding": 3, "is_polar": false, "nearest_neighbours_Å": {"Ti–Ir": 2.53, "Ti–Bi": 2.89}, "neighbours": {"Ti1": "1 Ir at 2.88 Å, 4 Bi at 2.92 Å and 6 Ti (4 at 3.08 and 2 at 3.29 Å)", "Ti2": "2 Ir at 2.53 Å (88° apart), 2 Bi at 2.89 Å and 8 Ti (4 at 3.08, 2 at 3.15 and 2 at 3.29 Å)", "Ir": "9 Ti (6 at 2.53 and 3 at 2.88 Å)", "Bi": "9 Ti (3 at 2.89 and 6 at 2.92 Å)"}, "shortest_distances_of_other_pairs_Å": {"Ir–Ir": 3.53, "Bi–Bi": 3.53}, "lowest_mixture_of_other_formulas": [{"formula": "Ti2Bi", "space_group": "I4/mmm", "share_of_atoms": 0.667, "formation_energy_eV_per_atom": -0.248, "structure_is_from": "the Materials Project"}, {"formula": "Ti2Ir", "space_group": "I4/mmm", "share_of_atoms": 0.333, "formation_energy_eV_per_atom": -0.781, "structure_is_by_analogy": true}], "energy_above_that_mixture_meV_per_atom": 63}, "notes_on_the_results": {"notes": ["The values with spin–orbit coupling rest on a further run, with no atom moved and the spins started along c. All the others leave it out. In our tests on four compounds of Pb, formation energies lay 0.12 eV per atom below measured enthalpies on average without the coupling, and 0.03 below with it. The coupling's change in the states at the Fermi level is only rough, above all near a band's edge, since its tetrahedra aren't corrected for the bands' curvature.", "Only some starts reach its moments, and DFT often gives such a metal moments that the real one lacks, so this one's may not be real.", "In its magnetic order, a distortion shifts atoms by up to 0.02 Å, which is averaged out in the structure that is given."]}, "run_times": {"relaxation_and_ground_state": ["The learned potential PET-MAD, first guess at the structure, which DFT may not use (9 atoms): 10 s on 4 vCPUs (Intel Xeon).", "r²SCAN single point, 14 runs (9 atoms): from 11 s (297 k-points, light settings) to 35 s (1,024 k-points) on 4 vCPUs (AMD EPYC), summing to 4.8 min.", "r²SCAN single point, 4 runs (18 atoms, spin-polarised): from 30 s (216 k-points, light settings) to 79 s (512 k-points) on 16 vCPUs (AMD EPYC), summing to 2.9 min.", "r²SCAN relaxation, 2 runs (9 atoms, 275 k-points): 23 s (6 steps) and 31 s (5 steps) on 4 vCPUs.", "r²SCAN relaxation (18 atoms, 135 k-points, spin-polarised, 5 steps): 76 s on 16 vCPUs (AMD EPYC).", "r²SCAN single point with band energies (18 atoms, 512 k-points, bands at 115 k-points, spin-polarised): 1.9 min on 16 vCPUs (AMD EPYC).", "r²SCAN single point with density of states (18 atoms, 4×4×4 k-mesh, 8×8×8 k-mesh for the density of states, spin-polarised): 48 s on 16 vCPUs (AMD EPYC).", "r²SCAN+SOC single point with density of states (18 atoms, 4×4×4 k-mesh, 8×8×8 k-mesh for the density of states): 2.8 min on 16 vCPUs (AMD EPYC).", "Together these used 3.0 vCPU-hours."]}}